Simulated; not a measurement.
{"formula": "Ba4PtTi2O10", "space_group": "Cmce", "property": "point defect", "of": {"defect": "O vacancy", "site": ["O", "8f", 0, 0.2302, 0.351]}, "method": {"name": "DD-RSH-CAM supercell at one k-point, with the atoms held where r²SCAN left them after a search in PBEsol, and corrected for its size", "program": "VASP 6.6.1, with our DFT code for the band gap and the permittivities, and pydefect 0.10.1 for the correction", "known_error": "Seven anion vacancies' levels were 0.2 eV from measured ones on average."}, "notes": ["The remaining notes are on the crystal's structure and ground state.", "In our tests on compounds of Rh, Ir, Pd, Pt or Au with oxygen or a halogen, the gap in r²SCAN was typically 30 to 50% narrower than HSE06's, which may itself be too wide.", "With spin–orbit coupling a gap in r²SCAN is usually too narrow, so it needn't be nearer the real one than the gap without."], "caution": "Some of these results are doubtful; see the notes after them.", "values": {"host_band_gap_eV": 5.16, "stable_charges": [2, 1, 0], "further_charges_may_be_stable": true, "transition_levels": [{"charges": "+2/+1", "above_valence_band_eV": 3.01, "below_conduction_band_eV": 2.14}, {"charges": "+1/0", "above_valence_band_eV": 3.28, "below_conduction_band_eV": 1.88}]}, "structure": {"cell": {"a": 5.786, "b": 13.403, "c": 13.134}, "sites": [["Ba", "8f", 0, 0.0306, 0.3593], ["Ba", "8f", 0, 0.2346, 0.1049], ["Pt", "4a", 0, 0, 0], ["Ti", "8f", 0, 0.1368, 0.8444], ["O", "8e", 0.25, 0.3767, 0.25], ["O", "8f", 0, 0.0352, 0.151], ["O", "8f", 0, 0.2302, 0.351], ["O", "16g", 0.2251, 0.1095, 0.9615]], "relaxed_in": "r²SCAN", "starting_structure": "a calculated one from the Materials Project"}, "ground_state": {"method": "r²SCAN", "program": "our DFT code", "energy_above_hull_meV_per_atom": 0, "magnetic_order": "none"}, "notes_on_the_results": {"notes": ["Charges from +2 to 0 were calculated, in a supercell of 102 atoms whose images lie 11.0 Å apart. There, at one mean-value k-point, away from Γ, VASP relaxed seven defect structures with PBEsol, and then, with r²SCAN, the best at each charge that the defect held. A relaxation stops, often at its first step in the second functional, once it is predicted to gain under 4 meV more in the first or 8 meV in the second, and that gain is counted. One that runs out of steps may have up to 50 meV left. The size correction (after Kumagai and Oba) uses a static permittivity of 17 to 35 by axis. Of three sites it is on the one that is lowest at a charge of +2, by 0.27 and 0.92 eV in PBEsol. Its other charges were started only there, and on another site its levels may differ. Of the four sites that O has, only three were calculated.", "VASP then ran DD-RSH-CAM on three of the defect's structures and on the perfect cell, with the atoms held. Those are the states that were stable in r²SCAN or might become so, and the hybrid hasn't tested any other charge. The valence-band top is the perfect cell's highest level, moved by r²SCAN's step from its k-point to the true top, and the gap of 5.2 eV is DD-RSH-CAM's by our DFT code. These values leave out spin–orbit coupling, which narrows the ground state's gap by 0.11 eV. DD-RSH-CAM's share of exact exchange falls from 100% at short range to 22% at long range, which is the inverse of the crystal's electronic permittivity, and is half way between at 0.3 Å. Where a band edge is made of d levels whose shell isn't full, DD-RSH-CAM's gap can be far too wide: by 1 to 3 eV in the monoxides from MnO to NiO (Liu et al., 2020, J. Phys.: Condens. Matter 32, 015502). In our tests it is 0.7 eV too wide in TiO₂, whose shell is empty, and in LiCoO₂, whose cobalt has no moment, it is 6.5 eV where HSE06 gives 4.2.", "As the Fermi level rises through the gap, the defect's charge goes from +2 to +1, then 0. (+2/+1) lies 3.01 eV above the valence-band top and 2.14 eV below the conduction-band bottom. (+1/0) lies 3.28 eV above the valence-band top and 1.88 eV below the conduction-band bottom. No negative state was found to be stable in the gap.", "Counting from the valence-band top, the study from r²SCAN's energies, in HSE06's gap of 3.7 eV, has (+2/+1) at 2.30 eV; (+1/0) at 2.36 eV. That puts (+2/+1) 1.41 eV and (+1/0) 1.35 eV below HSE06's conduction-band bottom.", "At a charge of +2, its nearest Ti (at first 1.78 Å away) moves about 0.35 Å outwards. At a charge of +1, with one unpaired electron and 79% of the atoms' spin on one Pt and one O, its nearest Ti (at first 1.78 Å away) moves about 0.45 Å outwards. At a charge of 0, its nearest Ti (at first 1.78 Å away) moves about 0.6 Å outwards.", "At a charge of +2, DD-RSH-CAM leaves a force of 1.1 eV/Å, net of any in the perfect cell, on an atom, so that state might gain up to some tenths of an eV by relaxing.", "No run was made at a negative charge, since the search stops where PBEsol shows no level of the defect's own for more electrons, so such a state isn't ruled out.", "The remaining notes are on the crystal's structure and ground state.", "The ground state's band edges weren't searched for again with spin–orbit coupling, so its gap with that may be too wide."]}, "run_times": {"this_property": ["Our DFT code, r²SCAN DFPT permittivity and Born charges with their ground state (34 atoms, 30 k-points, further k-points of its own for the field's response): 55 s on 16 vCPUs (AMD EPYC).", "Our DFT code, RPA@r²SCAN dielectric matrix at one q-point with its ground state (34 atoms, 3 k-points, 2,124 empty bands, 100 eV screening cutoff): 1.7 min on 16 vCPUs (Intel Xeon).", "Our DFT code, DD-RSH-CAM single point (34 atoms, 24 k-points): 2.8 min on 32 vCPUs (AMD EPYC).", "Our DFT code, DD-RSH-CAM's screened stand-in single point with band energies (34 atoms, 24 k-points, bands at 1 k-point): 3.2 min on 32 vCPUs (AMD EPYC).", "Our DFT code, HSE06 single point with band energies (34 atoms, 24 k-points, bands at 1 k-point): 3.3 min on 32 vCPUs (AMD EPYC).", "Our DFT code, r²SCAN single point with band energies (34 atoms, 75 k-points, bands at 4 k-points): 15 s on 16 vCPUs (AMD EPYC).", "Our DFT code, r²SCAN DFPT Γ-point phonons, permittivity and Born charges with their ground state (34 atoms, 30 k-points, further k-points of its own for the field's response): 3.3 min on 16 vCPUs (AMD EPYC).", "pydefect, finite-size charge corrections, 10 runs: 3 to 4 s each on 4 vCPUs, summing to 32 s.", "Its runs, timed or not, include those on the perfect crystal, and the semilocal search for the defect's structures."]}}